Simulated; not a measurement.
{"formula": "CaYMn4Ge4", "space_group": "P4/mmm", "property": "magnetic moments under pressure", "method": {"name": "r²SCAN, from cells of slightly less and more volume with the shape and atoms relaxed, at 0 K", "program": "dft", "known_error": "In our tests of r²SCAN on three strongly magnetic metals, the net moment's fall with pressure was within 12% of the measured one in two of them, but three times too small in YFe₂, and in 29 crystals whose d ln m/d ln V was 1 or more, another meta-GGA found no magnetic order in half, and typically differed by a factor of two in the rest."}, "notes": ["r²SCAN can give V, Cr or Mn moments that are too large, or that the real metal lacks, and may then make it far too soft. In one test, on ten metals in which a third or more of the atoms were of those elements and had at least 1 μB, three bulk moduli were 24 to 43% below the measured ones, and the rest within 18%.", "The remaining notes are on the crystal's structure and ground state.", "r²SCAN can give a metal moments that are too large, or that the real one lacks, and can choose the wrong order.", "r²SCAN's large moments on Mn made several metals' volumes over 5% too large in our tests."], "structure": {"cell": {"a": 4.118, "c": 10.899}, "sites": [["Ca", "1a", 0, 0, 0], ["Y", "1d", 0.5, 0.5, 0.5], ["Mn", "4i", 0, 0.5, 0.2553], ["Ge", "2g", 0, 0, 0.3864], ["Ge", "2h", 0.5, 0.5, 0.1207]], "relaxed_in": "r²SCAN", "starting_structure": "a calculated one, made by putting other elements into a structure from the Materials Project or the Crystallography Open Database and relaxing it with the learned potential PET-OMat"}, "values": {"log_moment_slope_with_log_volume": 0.63, "hydrostatic_bulk_modulus_GPa": 74.3}, "ground_state": {"method": "r²SCAN", "program": "dft", "energy_above_hull_meV_per_atom": 1, "magnetic_order": "antiferromagnetic"}, "notes_on_the_results": {"notes": ["With 2% less and more volume (steps of 0.02 in ln V), and the shape and atoms relaxed, in the same magnetic order, the pressure changes by +1.55 and −1.42 GPa, which is a bulk modulus of 74.3 GPa. Each 1% of volume changes a by 0.35% and c by 0.31%.", "The integral of the spin density's size, which is 1.65 μB per atom, changes by −1.29% when squeezed and by +1.23% when stretched, so d ln m/d ln V is 0.63."]}, "run_times": {"this_property": ["r²SCAN relaxation in a fixed cell, 5 runs (20 atoms, 288 k-points, spin-polarised): from 38 s (1 step) to 81 s (3 steps) on 16 vCPUs, summing to 4.9 min."]}}